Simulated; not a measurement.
{"property": "how strain changes a hop's barrier", "host": "rock-salt MgO", "formula": "MgO", "defect": "an interstitial F", "symbol": "F_i", "method": "Plane-wave PAW DFT, in a supercell of 160 sites with one k-point away from Γ, Gaussian smearing of 0.01 eV and no symmetry, at 0 K and without vibrations, dispersion or spin–orbit coupling. The starts are the lowest form and the highest saddle of the lowest path for long-range travel that a search with elastic bands had found in r²SCAN, without strain and with an older build. r²SCAN relaxed the atoms to 0.005 eV/Å without strain, and to 0.01 at each strain of the series. The saddle, to twice those forces, came from a minimum-mode search that tested its curvature and order once but not its ends, and was mostly followed by relaxations across that mode and our own Newton steps along it. HSE06 and PBEsol each moved the atoms again, without strain. Each method has its own lattice and elastic constants, and its cutoff's middle is 570 eV in r²SCAN, 510 eV in HSE06 and 510 eV in PBEsol. Each relaxed cell was searched for lower electronic states. A strained one starts from the unstrained structure and magnetic order, so another form may come lower under strain. Dipoles come from the stress less the perfect supercell's, averaged over the defect's own symmetry. Charged formation energies have Kumagai and Oba's correction, with r²SCAN's static permittivity and its slope in the strain. Their dipoles take the band edge's own slope, in place of the program's estimated offset. A barrier is a plain difference of energies.", "known_error": "This kind missed its check against measurements. The main methods missed five measured migration volumes, all small, by 93% of their mean size on average. Only one was in a host with a gap, germanium, where r²SCAN has the right sign but over twice the size. No saddle's anisotropy was checked. A migration volume can depend on the supercell's size, mostly in oxides and Ge. In r²SCAN a larger supercell changed 13 of 77 migration volumes by over 10% and 0.5 Å³, with a median of 19% among those. Ten of them were among the 32 in oxides, and two among the five in Ge.", "definitions": "Strain and stress are positive in tension. The conventional cell's a lies along x and its b in the plane of x and y, and tensors are listed as xx, yy, zz, yz, xz and xy. The elastic dipole is minus the formation energy's slope in the strain, with the atoms' chemical potentials fixed. The relaxation volume is that energy's slope in the pressure, where 1 Å³ is 6.24 meV/GPa. It's the crystal's change of volume at a fixed number of sites. An atom's listed neighbours are only its nearest, and may leave out bonds that are over about a tenth longer. A charged defect's values depend on where its electrons go, and have the Fermi level tied to the valence band's top unless they name the conduction band. Where a strain splits either edge, dipoles and slopes take its mean. The barrier is the saddle's energy over the lowest form's, which needn't lie beside it, and leaves out the defect's formation. The migration dipole is the saddle's less the mean over the lowest form's orientations, and a positive migration volume means that pressure raises the barrier. Under biaxial strain the crystal is a film on the named plane with a free face, and under uniaxial stress a bar along the named direction with free sides, both by linear elasticity. Slopes are for the printed orientation under each equivalent plane or direction. The series takes at each sign the one that lowers the energy most, as if the defect could turn, and does so for the form and the saddle separately, so it gives the easiest copy of this hop, which needn't be enough for long-range travel. The barrier's slopes hold only while a strain splits the lowest form's orientations by less than kT.", "notes": ["This charge needn't be the stable one at a given Fermi level."], "host_crystal": {"space_group": "Fm-3m", "a_b_c_Å": {"r²SCAN": [4.204, 4.204, 4.204], "HSE06": [4.202, 4.202, 4.202], "PBEsol": [4.215, 4.215, 4.215]}, "volume_per_atom_Å3": {"r²SCAN": 9.29, "HSE06": 9.27, "PBEsol": 9.36}, "bulk_modulus_GPa": {"r²SCAN": 167, "HSE06": 167, "PBEsol": 157}, "elastic_constants_in_r²SCAN_GPa": {"C11": 310, "C12": 95, "C44": 157}, "band_gap_eV": {"r²SCAN": 5.69, "HSE06": 6.55, "PBEsol": 4.62}, "gap_under_pressure_meV_per_GPa": {"r²SCAN": 61.2, "HSE06": 64.5, "PBEsol": 61.0}}, "lowest_form": {"charge": -1, "net_spin_μB": 0, "structure_in_r²SCAN": {"point_group_within_0.1_Å": "-43m", "in_words": "One F lies between the sites, with 4 Mg at 1.88 Å and 4 O at 2.18 Å. The host's other largest moves are O by 0.36 Å, O by 0.36 Å, O by 0.36 Å and O by 0.36 Å.", "nearest_atoms_Å": ["F 0.00 0.00 0.00", "Mg -1.08 1.08 -1.09", "Mg -1.09 -1.08 1.08", "Mg 1.08 1.08 1.09", "Mg 1.09 -1.08 -1.08", "O -1.26 1.26 1.26", "O -1.26 -1.26 -1.26", "O 1.26 1.26 -1.26", "O 1.26 -1.26 1.26"]}, "Bader_charges_and_volumes_in_r²SCAN": "F -0.94 e and 8.7 Å³; the perfect host's Mg +1.74 e and 4.4 Å³; the perfect host's O -1.74 e and 14.1 Å³", "elastic_dipole_eV": {"r²SCAN": [20.0, 20.0, 20.0, 0.0, 0.0, 0.0], "HSE06": [20.2, 20.2, 20.2, 0.0, 0.0, 0.0], "PBEsol": [19.0, 19.0, 19.0, 0.0, 0.0, 0.0]}, "relaxation_volume_Å3": {"r²SCAN": 19.2, "HSE06": 19.4, "PBEsol": 19.3}, "relaxation_volume_with_the_Fermi_level_at_the_conduction_band_Å3": {"r²SCAN": 9.4, "HSE06": 9.1, "PBEsol": 9.5}}, "saddle": {"charge": -1, "net_spin_μB": 0, "structure_in_r²SCAN": {"point_group_within_0.1_Å": "mmm", "in_words": "One F lies between the sites, with 2 Mg at 1.78 Å and 2 O at 2.11 Å. One O has 2 Mg at 1.85 Å, 2 Mg at 2.01 Å and 1 F at 2.11 Å, and lies 0.63 Å from a site of O, which in the perfect crystal has 6 neighbours at a mean 2.10 Å. The host's other largest moves are O by 0.62 Å.", "nearest_atoms_Å": ["O 0.00 -0.75 0.74", "F 0.00 0.75 -0.74", "Mg 0.00 2.01 0.51", "Mg 0.00 -0.52 -2.00", "Mg 0.00 -0.37 2.56", "Mg 0.00 -2.56 0.37", "Mg -1.92 -0.32 0.32", "Mg 1.93 -0.33 0.33", "O 0.00 2.25 -2.23"]}, "Bader_charges_and_volumes_in_r²SCAN": "F -0.95 e and 9.5 Å³; O -1.69 e and 12.8 Å³", "elastic_dipole_eV": {"r²SCAN": [6.3, 30.3, 30.3, -5.1, 0.0, 0.0], "HSE06": [6.8, 30.3, 30.3, -5.1, 0.0, 0.0], "PBEsol": [5.9, 28.7, 28.7, -4.5, 0.0, 0.0]}, "relaxation_volume_Å3": {"r²SCAN": 21.5, "HSE06": 21.6, "PBEsol": 21.5}, "relaxation_volume_with_the_Fermi_level_at_the_conduction_band_Å3": {"r²SCAN": 11.7, "HSE06": 11.3, "PBEsol": 11.7}}, "hop": {"largest_moves_between_its_ends": "F by (-2.1, 0.0, 0.0) Å", "barrier_eV": {"r²SCAN": 0.83, "HSE06": 0.8, "PBEsol": 0.79}, "migration_dipole_eV": {"r²SCAN": [-13.7, 10.3, 10.3, -5.1, 0.0, 0.0], "HSE06": [-13.4, 10.1, 10.1, -5.1, 0.0, 0.0], "PBEsol": [-13.0, 9.7, 9.7, -4.5, 0.0, 0.0]}, "migration_volume_Å3": {"r²SCAN": 2.2, "HSE06": 2.2, "PBEsol": 2.2}, "slopes_of_the_barrier": {"meV_per_%_of_biaxial_strain": {"(0 0 1), (0 1 0)": {"r²SCAN": 97, "HSE06": 97, "PBEsol": 93}, "(1 0 0)": {"r²SCAN": -290, "HSE06": -287, "PBEsol": -275}}, "meV_per_%_of_strain_under_uniaxial_stress": {"[1 1 0], [1 -1 0], [1 0 -1], [1 0 1]": {"r²SCAN": 46, "HSE06": 46, "PBEsol": 44}, "[0 1 1]": {"r²SCAN": -84, "HSE06": -84, "PBEsol": -81}, "[0 1 -1]": {"r²SCAN": -192, "HSE06": -190, "PBEsol": -177}}}, "classical_rates_with_an_assumed_prefactor_of_1e13_per_s": {"at_400_°C": {"log10_of_hops_per_s": {"r²SCAN": 6.8, "HSE06": 7.0, "PBEsol": 7.1}, "factor_at_1_GPa_of_pressure": {"r²SCAN": 0.79, "HSE06": 0.79, "PBEsol": 0.79}, "range_of_the_methods_in_decades": 0.4}}}, "agreement_of_the_methods": "Each of the defect's volumes and slopes has 3 methods. Of the 10 that aren't close to zero, they agree on every sign, and their range is a median 4% of the largest size.", "series_in_r²SCAN": {"hydrostatic_pressure": {"volume_change_%": [-1.5, 0.0, 1.5], "pressure_GPa": [2.58, 0.0, -2.42], "lowest_form": {"mean_distance_from_F_to_its_4_nearest_Mg_Å": [1.866, 1.875, 1.885]}, "saddle": {"mean_distance_from_F_to_its_2_nearest_Mg_Å": [1.772, 1.78, 1.788]}, "barrier_eV": [0.869, 0.834, 0.8]}, "biaxial_strain_on_(0 0 1)_unless_another_is_named": {"strain_%": [-2.0, -1.0, 0.0, 1.0, 2.0], "stress_GPa": [-7.88, -3.7, 0.0, 3.26, 6.12], "volume_change_per_unit_strain": 1.39, "lowest_form": {"mean_distance_from_F_to_its_4_nearest_Mg_Å": [1.874, 1.872, 1.875, 1.889, 1.906]}, "saddle": {"plane": ["(0 0 1)", "(0 0 1)", null, "(1 0 0)", "(1 0 0)"], "mean_distance_from_F_to_its_2_nearest_Mg_Å": [1.772, 1.776, 1.78, 1.795, 1.811]}, "barrier_eV": [0.749, 0.775, 0.834, 0.605, 0.461]}, "uniaxial_stress_along_[1 1 0]_unless_another_is_named": {"strain_%": [-1.0, 0.0, 1.0], "stress_GPa": [-3.4, 0.0, 3.19], "volume_change_per_unit_strain": 0.66, "lowest_form": {"mean_distance_from_F_to_its_4_nearest_Mg_Å": [1.873, 1.875, 1.881]}, "saddle": {"direction": ["[1 1 0]", null, "[0 1 -1]"], "mean_distance_from_F_to_its_2_nearest_Mg_Å": [1.778, 1.78, 1.782]}, "barrier_eV": [0.796, 0.834, 0.66]}}, "run_times": ["r²SCAN relaxation and search for lower states of the perfect supercell, in the DFT code (160 atoms): 104 s on 8 vCPUs (AMD EPYC).", "r²SCAN relaxation and search for lower states, in the DFT code (161 atoms): 94 s on 8 vCPUs (AMD EPYC).", "r²SCAN relaxations and searches for lower states under strain of the perfect supercell, in the DFT code, 5 runs (160 atoms): 143 to 279 s each on 8 vCPUs (AMD EPYC).", "r²SCAN relaxations and searches for lower states under strain, in the DFT code (161 atoms): 859 s on 8 vCPUs (AMD EPYC).", "r²SCAN saddle search and search for lower states, in the DFT code (161 atoms): 338 s on 8 vCPUs (AMD EPYC).", "r²SCAN saddle searches and searches for lower states under strain, in the DFT code (161 atoms): 1,033 s on 8 vCPUs (Intel Xeon).", "HSE06 relaxation and search for lower states of the perfect supercell, in the DFT code (160 atoms): 27 s on one H100.", "HSE06 relaxation and search for lower states, in the DFT code (161 atoms): 22 s on one H200.", "HSE06 saddle search and search for lower states, in the DFT code (161 atoms): 22 s on one H200.", "PBEsol relaxation and search for lower states of the perfect supercell, in the DFT code (160 atoms): 60 s on 8 vCPUs (AMD EPYC).", "PBEsol relaxation and search for lower states, in the DFT code (161 atoms): 62 s on 8 vCPUs (AMD EPYC).", "PBEsol saddle search and search for lower states, in the DFT code (161 atoms): 90 s on 8 vCPUs (Intel Xeon)."]}